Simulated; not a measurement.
{"fragment": "Ru(CH3C(O)CHC(CH2)O)(acac)(CO)2", "formula": "RuC12H13O6", "abbreviations": {"acac": "acetylacetonate, C5H7O2"}, "face": "Ru(0001)", "about": "Part of a network of reactions for the thermal atomic layer deposition of Ru on itself. The slab was cut from the crystal at rev-vdW-DF2's lattice (a = 2.711, c = 4.276 Å), and is 6.4 Å thick, with its lowest 50% of atoms held. In rev-vdW-DF2's tests of this slab with Cl, CO and an adatom, a finer k-mesh than the energies' moved an energy of adsorption by up to 0.01 eV (0.5%), a wider cell (where the site was the same) by 0.01 eV (0.6%), and more held layers by 0.07 eV (3.3%), where the percentages are of those energies' mean size.", "method": "Plane-wave PAW DFT. rev-vdW-DF2 made the structures and vibrations, from starts that learned potentials proposed, and r²SCAN+rVV10, optB88-vdW and RPBE are single points on those structures. optB88-vdW is close kin to rev-vdW-DF2, so their agreement shows little, and RPBE has no dispersion, so it binds large fragments too weakly. A star marks what is adsorbed. Each fragment is alone in its cell on a clean face, where a film that grows is crowded and rough. Energies are electronic, with no zero-point energy unless they say so. The slab is Ru100, with its lowest 50 atoms held, in a cell of 1.59 nm² by 27.5 Å, with a dipole correction. Its k-mesh is 2×2 shifted for structures and 3×3 shifted for energies, which are extrapolated from a Gaussian smearing of 0.2 eV. Each energy had a search for lower electronic states. rev-vdW-DF2's also tested for a magnet, and the other methods have spin only where it found one. Free molecules and solids were relaxed in rev-vdW-DF2 too, in cells and meshes of their own, and each method has one cutoff for them and the slab. Atoms count as bonded within 1.22 times the sum of their covalent radii plus 0.1 Å, and hollows of different stacking aren't told apart. Wavenumbers are with the slab held still, so by the reduced mass the stretch of a bond to one of its atoms is too low, by up to about half where that atom is much the lighter.", "search": "The learned potential PET-MAD relaxed 112 starts, which were made by docking it at random sites. It then tried 96 changes to the lowest. Another learned potential relaxed 144 more starts. DFT relaxed 4 of the proposed structures.", "known_errors": ["Against 9 binding energies of H, O and small molecules on Ru, Rh and Ir, derived from measurements, the mean absolute error was 0.33 eV (29% of the mean size) in rev-vdW-DF2, 0.49 (43%) in r²SCAN+rVV10, 0.33 (29%) in optB88-vdW and 0.29 (25%) in RPBE. In rev-vdW-DF2, all of them were too strong. RPBE's error is mostly that of NH₃ and two alkanes, which it binds too weakly or not at all. In rev-vdW-DF2, 7 differences between them of over 0.2 eV (0.61 on average) were 25% off, and 100% had the right sign. So rev-vdW-DF2 missed our pass mark (0.2 eV and 25%, with differences under 50% off and 85% right in sign). Trends between faces are barely tested. No measured case had a halogen, a precursor or a large ligand, or was on Mo or a compound.", "In all 26 whole reactions that were checked against tabulated enthalpies (of metal halides, carbonyls and RuO₄), all four methods put the way from the gaseous precursor to the film too far uphill, by a mean 1.6 to 1.9 eV a molecule (47% to 57% of the mean size). Their spread doesn't show this error, and how it's shared among the steps is unknown.", "A random 75 early fragments were searched again, about three times as hard and from another seed. In rev-vdW-DF2 that found a state over 0.1 eV lower (3% of a mean formation energy) in 6 of them, by at most 0.8 eV. The larger ones among them had had about 50 to 65 starts on PET-MAD, where later ones have 112."], "first_starts_that_became_something_else_on_PET-MAD": {"Ru(CH3C(O)CHC(CH2)O)(acac)(CO)* + CO*": 21, "Ru(CH3C(O)CHC(CH2)O)(CO)2* + acac*": 7, "Ru(acac)(CO)2* + CH3C(O)CHC(CH2)O*": 4, "Ru(CH3C(O)CHC(CH3)OCO)(CH3C(O)CHC(CH2)O)(CO)*": 3, "others": 5}, "formation_energy_eV": {"reaction": "Ru(solid) + 12 CH4(g) + 6 H2O(g) → Ru(CH3C(O)CHC(CH2)O)(acac)(CO)2* + 23.5 H2(g)", "rev-vdW-DF2": 10.51, "r²SCAN+rVV10": 11.43, "optB88-vdW": 10.05, "RPBE": 16.68, "range": "6.63 eV, 54% of their mean size (1.38 eV without RPBE)", "signs": "agree"}, "in_rev-vdW-DF2": {"bonded": "Ru to 2 Ru; C to 1 Ru (×4); O to 1 Ru (×3); H to 1 Ru", "bonds_to_the_slab_Å": {"Ru1–Ru(s)": [2.55, 2.68], "C2–Ru(s)": [2.21], "O6–Ru(s)": [2.14], "C7–Ru(s)": [2.2], "H13–Ru(s)": [2.0], "O14–Ru(s)": [2.07], "C21–Ru(s)": [2.27], "O28–Ru(s)": [2.08], "C31–Ru(s)": [2.0]}, "own_bonds_Å": {"C2–C5": 1.44, "Ru1–O6": 2.22, "C5–O6": 1.34, "C5–C7": 1.47, "C7–C9": 1.44, "C9–C10": 1.51, "C10–H13": 1.14, "C9–O14": 1.31, "C15–C19": 1.5, "Ru1–O20": 2.09, "C19–O20": 1.27, "C19–C21": 1.45, "C21–C23": 1.45, "C23–C24": 1.51, "C23–O28": 1.31, "Ru1–C29": 1.84, "C29–O30": 1.17, "Ru1–C31": 2.06, "C31–O32": 1.2}, "bader_charge_e": -1.55, "bader_charges_e": {"Ru1": 0.74, "C2": -0.15, "C5": 0.58, "O6": -1.07, "C7": -0.13, "C9": 0.68, "C10": -0.03, "O14": -1.07, "C15": 0.01, "C19": 0.79, "O20": -1.09, "C21": -0.15, "C23": 0.65, "C24": -0.0, "O28": -1.08, "C29": 0.83, "O30": -1.11, "C31": 0.68, "O32": -1.11}, "work_function_eV": {"clean": 5.29, "with_it": 4.48}, "d_band_centre_of_the_bonded_atoms_when_clean_eV": -1.46, "largest_move_of_a_slab_atom_Å": 0.13, "wavenumbers_cm-1": "47 60 65 76 78 95 103 110 113 121 124 151 153 157 165 191 199 209 234 243 256 279 287 290 330 331 345 348 357 390 397 414 419 436 438 450 490 493 520 532 536 545 561 595 603 628 693 752 784 835 864 880 891 903 945 960 973 979 983 985 1006 1134 1197 1219 1259 1269 1276 1295 1332 1338 1338 1343 1370 1379 1408 1408 1413 1431 1432 1454 1465 1703 1900 2447 2905 2927 2941 2954 2967 2986 3019 3042 3051 3063 3070 3133", "poses_and_their_eV_above_it_on_the_structures_mesh": [["Ru to 2 Ru; C to 1 Ru (×4); O to 1 Ru (×3); H to 1 Ru", 0.0], ["Ru to 2 Ru; C to 1 Ru (×3); O to 1 Ru (×4); H to 1 Ru (×2)", 0.16], ["Ru to 1 Ru; C to 1 Ru (×4); O to 1 Ru (×4)", 0.18], ["Ru to 3 Ru; C to 1 Ru (×4); O to 1 Ru (×4)", 0.22]], "structure_Å": "Ru1 0.00 0.00 2.23; C2 -2.86 2.32 2.26; H3 -3.63 3.01 2.62; H4 -2.94 1.33 2.69; C5 -1.55 2.90 2.15; O6 -0.42 2.17 2.12; C7 -1.45 4.36 2.21; H8 -2.32 4.86 2.65; C9 -0.24 5.14 2.21; C10 -0.33 6.57 2.66; H11 -1.34 6.93 2.86; H12 0.31 6.70 3.55; H13 0.19 7.31 1.96; O14 0.96 4.64 2.07; C15 3.78 1.83 3.46; H16 4.59 2.11 2.77; H17 4.23 1.54 4.42; H18 3.12 2.70 3.61; C19 2.95 0.69 2.93; O20 1.70 0.81 3.14; C21 3.49 -0.49 2.30; H22 2.76 -1.31 2.26; C23 4.85 -1.00 2.33; C24 6.02 -0.34 3.01; H25 6.07 0.75 2.89; H26 6.96 -0.79 2.65; H27 5.94 -0.57 4.09; O28 5.01 -2.29 2.10; C29 0.35 -1.73 2.75; O30 0.55 -2.74 3.30; C31 -1.94 -0.63 2.00; O32 -2.72 -1.06 2.80; Ru(s) -1.60 -0.14 0.09; Ru(s) 1.12 -0.08 -0.06; Ru(s) -2.96 2.28 0.05; Ru(s) -0.20 2.25 -0.01; Ru(s) -1.58 4.65 0.03; Ru(s) -0.20 7.01 0.01; Ru(s) 1.18 4.62 0.02; Ru(s) 3.84 -0.04 0.10; Ru(s) 5.20 -2.41 0.03"}, "run_times": ["a search for a fragment's poses with the learned potential PET-MAD (132 atoms): 1,706 s on 16 vCPUs (AMD EPYC).", "relaxations with a learned potential, and not DFT (132 atoms): 48 s on one shared H100.", "rev-vdW-DF2 relaxation of a slab, 5 runs (100 to 132 atoms): 82 to 1,016 s each on 16 vCPUs (AMD EPYC).", "rev-vdW-DF2 single point on a slab, with a search for lower electronic states, 3 runs (100 to 132 atoms): 43 to 1,344 s each on 16 vCPUs (AMD EPYC).", "r²SCAN+rVV10 single point on a slab, with a search for lower electronic states, 2 runs (100 to 132 atoms): 330 to 664 s each on 16 vCPUs (AMD EPYC).", "optB88-vdW single point on a slab, with a search for lower electronic states, 2 runs (100 to 132 atoms): 94 to 194 s each on 16 vCPUs (AMD EPYC).", "RPBE single point on a slab, with a search for lower electronic states, 2 runs (100 to 132 atoms): 73 to 141 s each on 16 vCPUs (AMD EPYC).", "rev-vdW-DF2 force constants of an adsorbate by finite differences in the DFT code, 6 runs (132 atoms): 1,378 to 2,157 s each on 16 vCPUs (AMD EPYC)."]}